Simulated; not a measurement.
{"fragment": "CH3CH2OH", "formula": "C2H6O", "covered_by": "Cl*, 6 in the cell, or 6.0 a nm²", "face": "Rh(111)", "about": "Part of a network of reactions for the thermal atomic layer deposition of Rh on itself. The slab was cut from the crystal at rev-vdW-DF2's lattice (a = 3.811 Å), and is 6.6 Å thick, with its lowest 50% of atoms held. In rev-vdW-DF2's tests of this slab with Cl, CO and an adatom, a finer k-mesh than the energies' moved an energy of adsorption by up to 0.01 eV (0.6%), a wider cell (where the site was the same) by 0.04 eV (2.1%), and more held layers by 0.06 eV (3.0%), where the percentages are of those energies' mean size. The clean slab has no moment in rev-vdW-DF2, but r²SCAN+rVV10 has a magnetic state that is 3 meV an atom lower, which isn't used.", "method": "Plane-wave PAW DFT in our DFT code. rev-vdW-DF2 made the structures and vibrations, from starts that learned potentials proposed, and r²SCAN+rVV10, optB88-vdW and RPBE are single points on those structures. optB88-vdW is close kin to rev-vdW-DF2, so their agreement shows little. RPBE has no dispersion, so it binds large fragments too weakly, to the slab and to each other. A star marks what is adsorbed. Energies are electronic, with no zero-point energy unless they say so. PET-MAD ran with D3 dispersion. The slab is Rh64, with its lowest 32 atoms held, in a cell of 1.01 nm² by 25 Å, with a dipole correction. Its k-mesh is 2×2 shifted for structures and 3×3 shifted for energies, which are extrapolated from a Gaussian smearing of 0.2 eV. Each energy had a search for lower electronic states. rev-vdW-DF2's also tested for a magnet, and the other methods have spin only where it found one. In a bond or a structure the slab's atoms are marked (s) and the layer's (l), and z is from the slab's highest atom under the layer alone. Atoms count as bonded within 1.22 times the sum of their covalent radii plus 0.1 Å, and hollows of different stacking aren't told apart. Wavenumbers are with the slab held still, so by the reduced mass the stretch of a bond to one of its atoms is too low, by up to about half where that atom is much the lighter. The layer is held still too, so the stretch of a heavy atom's bond to one of its light atoms can be several times too low. The layer's copies are spectators, and whatever the equation names is added to them. Every structure has that same count, which stay whole on the slab but are arranged anew, and its energy is taken against the layer alone, as its own search arranged it, which needn't be the lowest way. What is added can squeeze the spectators into the rest of a small cell, which can cost more than on a wide face at this coverage. Only a metal atom that is added, bare or in a complex, may bond to spectators, and not if one of its ligands is their like. Any other bond to one counts as another species, and so as another step. Whether such a layer would form, or last at a process's temperature, isn't tested here.", "the_layer_alone_in_rev-vdW-DF2": {"copies_by_their_bonds": {"Cl to 3 Rh": 4, "Cl to 2 Rh": 2}}, "known_errors": ["Against 9 binding energies of H, O and small molecules on Ru, Rh and Ir, derived from measurements, the mean absolute error was 0.33 eV (29% of the mean size) in rev-vdW-DF2, 0.49 (43%) in r²SCAN+rVV10, 0.33 (29%) in optB88-vdW and 0.29 (25%) in RPBE. In rev-vdW-DF2, all of them were too strong. RPBE's error is mostly that of NH₃ and two alkanes, which it binds too weakly or not at all. In rev-vdW-DF2, 7 differences between them of over 0.2 eV (0.61 on average) were 25% off, and 100% had the right sign. So rev-vdW-DF2 missed our pass mark (0.2 eV and 25%, with differences under 50% off and 85% right in sign). Trends between faces are barely tested. No measured case had a halogen, a precursor or a large ligand, or was on Mo or a compound.", "That check is of clean faces. Among spectators only two values were checked, water's binding among O on Ru and CO's barrier to burning among O on Rh (with 0.44 of a layer, against the measured 0.5), and the mean absolute error was 0.18 eV (20% of the mean size) in rev-vdW-DF2, 0.33 (37%) in r²SCAN+rVV10, 0.18 (21%) in optB88-vdW and 0.27 (30%) in RPBE. These are too few for a pass.", "A lower arrangement may exist. A fragment that is no step's reactant has seldom had such a start.", "Of 161 random states and tops on covered faces, a search twice as long from another seed found one lower by over 0.1 eV for 29 (18%), by 1.12 eV at most, and only a higher one for 25. It found one for 1 of the 2 that had none.", "In 14 random cases with no spin in the narrower cells, VASP's r²SCAN+rVV10 gave the saddles' heights over their two ends within 0.008 eV of this program's on average (1.0% of their mean size), and 0.04 eV at worst."], "search": "The learned potential PET-MAD relaxed 72 starts, and then 32 changes to the lowest. Another learned potential relaxed the lowest again. DFT relaxed 5 of the proposed structures.", "reaction": "CH3CH2OH(g) → CH3CH2OH*", "its_energy_eV": {"covered": {"rev-vdW-DF2": -0.84, "r²SCAN+rVV10": -1.05, "optB88-vdW": -0.96, "RPBE": 0.0, "range": "1.05 eV, 147% of their mean size (0.21 eV without RPBE)", "signs": "too near zero to tell"}, "clean": {"rev-vdW-DF2": -0.75, "r²SCAN+rVV10": -0.95, "optB88-vdW": -0.81, "RPBE": 0.05}}, "rise_from_the_clean_face_eV": {"rev-vdW-DF2": -0.09, "r²SCAN+rVV10": -0.11, "optB88-vdW": -0.15, "RPBE": -0.05, "range": "0.10 eV, of values near zero (0.06 eV without RPBE)", "signs": "agree"}, "in_rev-vdW-DF2": {"bonded": "O to 1 Rh", "bonded_on_the_clean_face": "O to 1 Rh", "bonds_to_the_slab_Å": {"O8–Rh(s)": [2.2]}, "own_bonds_Å": {"C1–H2": 1.1, "C1–H3": 1.1, "C1–H4": 1.1, "C1–C5": 1.51, "C5–H6": 1.1, "C5–H7": 1.1, "C5–O8": 1.46, "O8–H9": 0.98}, "bader_charge_e": 0.1, "bader_charges_e": {"C1": 0.03, "H2": 0.02, "H3": 0.02, "H4": 0.0, "C5": 0.44, "H6": 0.03, "H7": 0.04, "O8": -1.04, "H9": 0.57}, "work_function_eV": {"the_layer_alone": 5.45, "with_it": 4.85}, "wavenumbers_cm-1": "32 58 107 131 143 190 262 461 513 795 853 995 1055 1097 1236 1312 1351 1363 1435 1439 1456 2942 2955 3001 3018 3031 3467", "to_the_nearest_spectators_Å": ["H9–Cl(l) 2.41", "H6–Cl(l) 2.85", "H7–Cl(l) 3.04"], "structure_Å": "C1 0.00 0.00 4.57; H2 -0.81 0.03 5.31; H3 0.52 0.97 4.58; H4 0.71 -0.79 4.87; C5 -0.58 -0.28 3.20; H6 -1.11 -1.25 3.16; H7 -1.26 0.51 2.87; O8 0.49 -0.28 2.21; H9 1.13 -0.99 2.42; Rh(s) 0.25 -0.26 0.02; Cl(l) 2.95 -2.53 2.03; Cl(l) -1.74 -3.77 2.00; Cl(l) -0.34 3.26 1.99"}, "run_times": ["a search for a fragment's layers with the learned potential PET-MAD (80 atoms): 1,320 s on 16 vCPUs (AMD EPYC).", "anneals by molecular dynamics, and relaxations with a learned potential, and not DFT (70 atoms): 82 s on one shared H100.", "relaxations with a learned potential, and not DFT, 2 runs (70 to 79 atoms): 1 s each on one shared H100.", "rev-vdW-DF2 relaxation of a slab in our DFT code, 9 runs (70 to 79 atoms): 43 to 180 s each on 16 vCPUs (AMD EPYC, Intel Xeon).", "rev-vdW-DF2 single point on a slab in our DFT code, with a search for lower electronic states, 4 runs (70 to 79 atoms): 23 to 490 s each on 16 vCPUs (AMD EPYC, Intel Xeon).", "a search for a fragment's poses with the learned potential PET-MAD (73 atoms): 533 s on 16 vCPUs (AMD EPYC).", "a search for a fragment's poses among spectators with the learned potential PET-MAD (79 atoms): 342 s on 16 vCPUs (Intel Xeon).", "r²SCAN+rVV10 single point on a slab in our DFT code, with a search for lower electronic states, 2 runs (70 to 79 atoms): 138 to 500 s each on 16 vCPUs (AMD EPYC, Intel Xeon).", "optB88-vdW single point on a slab in our DFT code, with a search for lower electronic states, 2 runs (70 to 79 atoms): 42 to 247 s each on 16 vCPUs (AMD EPYC, Intel Xeon).", "RPBE single point on a slab in our DFT code, with a search for lower electronic states, 2 runs (70 to 79 atoms): 34 to 44 s each on 16 vCPUs (AMD EPYC).", "rev-vdW-DF2 force constants of an adsorbate by finite differences in our DFT code, 2 runs (79 atoms): 793 to 1,412 s each on 16 vCPUs (Intel Xeon)."]}